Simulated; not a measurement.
{"formula": "Sc4PN2", "space_group": "Cmcm", "property": "relaxed structure and formation energy", "method": {"name": "r²SCAN", "program": "dft", "known_error": "On compounds other than oxides and halides in our tests, it missed measured formation enthalpies by 0.06 eV per atom and volumes by 1.6% on average. Its competing phases and elements may have used any of our builds. Put on one zero, their energies agreed within 0.13 meV per atom in nine of ten, but about one magnetic run in fifty ended in another state."}, "notes": ["A learned potential took the relaxation's first steps, and DFT finished it. No distortion of lower symmetry was looked for, except any that an order of spins or orbitals brings, so the crystal may be unstable against one.", "The hull is built from a list of measured and predicted phases of these elements, in the same method. Most of those were relaxed by a learned potential and then loosely by DFT, which in a few left the potential's cell as it was.", "In our tests the cohesive energies of 22 transition metals missed by 0.4 eV per atom on average, and a compound carries its elements' errors in proportion.", "The states at the Fermi level are averaged over about 0.1 eV.", "A label such as Sc1 counts that element's sites, in the structure's order.", "The formation energy is relative to hcp Sc (ferromagnetic in r²SCAN, unlike the real metal; the moments lower that metal by about 40 meV per Sc atom), black P (measured enthalpies usually start from red P or else from white P, which lies higher) and N₂ molecules.", "Our list of phases has no other structure of this formula, so none was compared."], "caution": "Some of these results are doubtful; see the notes after them.", "structure": {"cell": {"a": 3.379, "b": 10.831, "c": 11.114}, "sites": [["Sc", "4a", 0, 0, 0], ["Sc", "4c", 0, 0.4292, 0.25], ["Sc", "8f", 0, 0.264, 0.6083], ["P", "4c", 0, 0.1082, 0.25], ["N", "8f", 0, 0.3638, 0.0601]], "relaxed_in": "r²SCAN", "before_relaxation": {"source": "a calculated one from the Alexandria database", "space_group": "Cmcm", "cell": {"a": 3.394, "b": 10.86, "c": 11.158}, "sites": [["Sc", "4a", 0, 0, 0], ["Sc", "4c", 0, 0.4301, 0.25], ["Sc", "8f", 0, 0.264, 0.6086], ["P", "4c", 0, 0.1086, 0.25], ["N", "8f", 0, 0.3638, 0.0598]]}}, "values": {"formation_energy_eV_per_atom": -1.689, "energy_above_hull_meV_per_atom": 78, "cohesive_energy_eV_per_atom": 5.84, "band_gap_eV": 0.0, "states_at_fermi_level_per_eV_per_atom": 0.4, "unenhanced_sommerfeld_coefficient_mJ_per_K2_per_mol_of_atoms": 0.94, "density_g_per_cm3": 3.9, "volume_Å3_per_atom": 14.53, "magnetic_order": "ferromagnetic", "kind_of_order_is_decided_in_this_method": false, "net_moment_μB_per_formula_unit": 0.78, "dimensions_of_bonding": 3, "is_polar": false, "nearest_neighbours_Å": {"Sc–N": 2.16, "Sc–P": 2.57}, "neighbours": {"Sc1": "4 N at 2.34 Å, 2 P at 3.02 Å and 12 Sc at 3.10 to 3.38 Å [ScN₄P₂ octahedron]", "Sc2": "2 N at 2.23 Å (143° apart), 2 P at 2.57 Å and 12 Sc at 3.12 to 3.68 Å", "Sc3": "3 N (1 at 2.16 and 2 at 2.25 Å), 2 P at 2.69 Å and 11 Sc at 2.96 to 3.68 Å", "P": "8 Sc (2 at 2.57, 4 at 2.69 and 2 at 3.02 Å)", "N": "6 Sc at 2.16 to 2.34 Å"}, "lowest_mixture_of_other_formulas": [{"formula": "Sc6N5", "space_group": "C2/m", "share_of_atoms": 0.629, "formation_energy_eV_per_atom": -2.002, "structure_is_from": "Alexandria"}, {"formula": "Sc3P2", "space_group": "Pnma", "share_of_atoms": 0.333, "formation_energy_eV_per_atom": -1.425, "structure_is_from": "the Materials Project"}, {"formula": "Sc3P", "space_group": "Pnma", "share_of_atoms": 0.038, "formation_energy_eV_per_atom": -0.893, "structure_is_from": "the Materials Project"}], "energy_above_that_mixture_meV_per_atom": 78}, "notes_on_the_results": {"notes": ["Through its 2 P and 4 N, Sc1 shares edges with 12 Sc, and corners with 10 Sc (Sc–N/P–Sc 134 to 177°). Through its 2 P and 2 N, Sc2 shares edges with 6 Sc, and corners with 12 Sc (Sc–N/P–Sc 82 to 169°). Through its 2 P and 3 N, Sc3 shares edges with 9 Sc, and corners with 11 Sc (Sc–N/P–Sc 88 to 177°).", "The magnetic order is undecided, since a rougher run with opposed spins, which are slight within the atomic spheres, ended near or below parallel spins and wasn't followed up. DFT often gives a metal weak moments that the real one lacks, so this one's may not be real."]}, "run_times": {"relaxation_and_ground_state": ["The learned potential PET-MAD, first guess at the structure, which DFT may not use (14 atoms): 15 s on 4 vCPUs (Intel Xeon).", "r²SCAN single point, 2 runs (14 atoms): 20 s (48 k-points, spin-polarised) and 22 s (240 k-points, light settings) on 4 vCPUs (Intel Xeon).", "r²SCAN single point, 10 runs: from 8 s (14 atoms, 450 k-points) to 75 s (28 atoms, 120 k-points, spin-polarised, light settings) on 16 vCPUs, summing to 4.5 min.", "r²SCAN relaxation, 2 runs (14 atoms, 192 k-points, 5 steps): 11 s and 31 s (spin-polarised) on 16 vCPUs (Intel Xeon).", "r²SCAN single point with band energies (14 atoms, 450 k-points, bands at 206 k-points, spin-polarised): 19 s on 16 vCPUs (AMD EPYC).", "Together these used 92 vCPU-minutes."]}}